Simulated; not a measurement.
{"formula": "MgFe2F6", "space_group": "Pnnm", "property": "electric field gradients and quadrupole couplings", "method": {"name": "r²SCAN+U (U = 2.5 eV on Fe)", "program": "dft", "known_error": "In our tests on 74 crystals, none a known magnet or with a U, 83 quadrupole couplings lay typically 10% from the measured ones, but small ones can be far off, and in four salts with nearly degenerate d orbitals Fe's Mössbauer splittings were mostly 1.6 to 3 times too large."}, "notes": ["The gradients are for atoms at rest. Vzz is the tensor's principal value of largest size. A coupling is the size of eQVzz/h, for the isotope's tabulated quadrupole moment Q (Stone, IAEA, INDC(NDS)-0833, 2021). A site's number counts its element's sites in the structure's order.", "The gradients are those of the magnetic state, whose order, uneven filling of the orbitals or slight distortion can give a site a gradient or an asymmetry that the structure's symmetry forbids. Where it makes a site's atoms differ, the largest is given. An NQR line leaves out the hyperfine field of that order, which would split it.", "The remaining notes are on the crystal's structure and ground state.", "In our tests on five chlorides and bromides, the gap in r²SCAN with a U was up to 1.5 eV too narrow. We have tested no fluoride, whose gap may be several eV too narrow.", "r²SCAN+U can choose the wrong magnetic order, or give one to a crystal that really has none."], "caution": "Some of these results are doubtful; see the notes after them.", "values": {"sites": {"Mg": {"Vzz_1e21_V_per_m2": 0.74, "asymmetry": 0.93, "Vzz_axis": "along a", "isotope": "25Mg", "quadrupole_coupling_size_MHz": 3.54, "highest_NQR_line_MHz": 0.946}, "Fe": {"Vzz_1e21_V_per_m2": 19.3, "asymmetry": 0.17}, "F1": {"Vzz_1e21_V_per_m2": -3.98, "asymmetry": 0.3}, "F2": {"Vzz_1e21_V_per_m2": -6.18, "asymmetry": 0.76}}}, "structure": {"cell": {"a": 4.854, "b": 5.401, "c": 8.574}, "sites": [["Mg", "2a", 0, 0, 0], ["Fe", "4f", 0, 0.5, 0.1882], ["F", "4g", 0.1958, 0.32, 0], ["F", "8h", 0.2223, 0.8417, 0.168]], "relaxed_in": "r²SCAN+U (U = 2.5 eV on Fe)", "starting_structure": "a calculated one from the Alexandria database"}, "ground_state": {"method": "r²SCAN+U", "program": "dft", "energy_above_hull_meV_per_atom": 55, "magnetic_order": "antiferromagnetic"}, "notes_on_the_results": {"notes": ["Where the asymmetry is near 1, Vzz's sign and axis say little.", "The remaining notes are on the crystal's structure and ground state.", "The electrons with a U may settle in several states, and this is the lowest that a search found in this cell."]}, "run_times": {"this_property": ["r²SCAN+U single point with electric field gradients (18 atoms, 180 k-points, spin-polarised): 26 s on 16 vCPUs (AMD EPYC)."]}}